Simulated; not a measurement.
{"formula": "C12H14Br2CuN2", "space_group": "P2_1/c", "property": "refractive index and optical absorption", "method": {"name": "r²SCAN+rVV10 by independent particles, moved to HSE06's gap, without excitons, local fields, phonons or spin–orbit coupling", "program": "dft", "known_error": "We have no test on magnets, and in our tests on 54 other crystals with direct gaps over 1.2 eV, it missed the refractive index measured below the gap by 3% on average."}, "notes": ["The onsets share the error of HSE06's gap. In our tests on 44 magnetic insulators of 3d metals, HSE06 missed the measured gap, mostly an edge of absorption, by 0.7 eV on average, and was usually too wide.", "The remaining notes are on the crystal's structure and ground state.", "r²SCAN binds monovalent Cu in halides too weakly against divalent Cu and the metal, by 0.3 to 0.5 eV for each Cu atom in our tests against measurement. So it makes the real CuCl, CuBr and CuI unstable, and halides with less Cu too stable.", "Without a U, the gap in r²SCAN+rVV10 of a compound with moments on an open d shell can be several times too narrow.", "r²SCAN+rVV10 can choose the wrong magnetic order, or give one to a crystal that really has none."], "caution": "Some of these results are doubtful; see the notes after them.", "values": {"refractive_index_at_long_wavelengths": 1.79, "electronic_permittivity": 3.19, "refractive_index_at_589_nm": 1.83, "refractive_index_at_589_nm_by_polarisation": {"nearly perpendicular to the bc plane": 1.71, "at 8° from c": 1.89, "along b": 1.89}, "birefringence_at_long_wavelengths": 0.18, "birefringence_at_589_nm": 0.182, "abbe_number": 21, "onset_of_direct_absorption_at_1_per_μm_eV": 2.9, "onset_above_band_gap_eV": 0.01, "onset_of_direct_absorption_at_10_per_μm_eV": 4.42, "direct_absorption_at_589_nm_per_μm": 0, "efficiency_of_an_ideal_solar_cell_0.5_μm_thick_by_direct_absorption_percent": 2.5}, "structure": {"cell": {"a": 3.959, "b": 14.096, "c": 11.731, "beta": 94.76}, "sites": [["N", "4e", 0.014, 0.1361, 0.0446], ["H", "4e", 0.0262, 0.1015, 0.6368], ["H", "4e", 0.084, 0.0826, 0.3908], ["H", "4e", 0.1978, 0.6055, 0.3054], ["H", "4e", 0.2078, 0.7244, 0.7425], ["H", "4e", 0.2278, 0.1776, 0.8985], ["H", "4e", 0.4022, 0.1627, 0.3576], ["H", "4e", 0.4727, 0.0845, 0.4752], ["Cu", "2a", 0, 0, 0], ["C", "4e", 0.0226, 0.1751, 0.6093], ["C", "4e", 0.1024, 0.6621, 0.3562], ["C", "4e", 0.1052, 0.7439, 0.8219], ["C", "4e", 0.1338, 0.203, 0.9772], ["C", "4e", 0.1462, 0.2013, 0.506], ["C", "4e", 0.2842, 0.1294, 0.4282], ["Br", "4e", 0.3824, 0.5379, 0.6689]], "relaxed_in": "r²SCAN+rVV10", "starting_structure": "a measured one from the Crystallography Open Database"}, "ground_state": {"method": "r²SCAN+rVV10", "program": "dft", "energy_above_hull_meV_per_atom": 189, "magnetic_order": "antiferromagnetic"}, "notes_on_the_results": {"notes": ["Every transition is moved up by 1.56 eV, which makes the least direct gap 2.90 eV, as in HSE06. That is also its band gap, to within 0.02 eV.", "The transition across r²SCAN+rVV10's least direct gap is forbidden or nearly so: its Kane energy 2|p|²/m is under 0.01 eV. The first transition at that point whose mean Kane energy is 1 eV or more lies 1.60 eV higher.", "Some polarisation reaches 1 per μm at 2.90 eV, but from 3.01 to 3.31 eV none does, and only at 3.68 eV do they all. The first polarisation lies perpendicular to the bc plane and the last at 15° from a, 19° apart. In between, the strongest absorption falls back to 0.00 per μm, at 3.13 eV.", "Up to 10 eV, the mean ε₂, smoothed by 0.1 eV, has 6 peaks, of which the lowest in energy and the most prominent are 0.31 at 3.6 eV, 2.6 at 4.5 eV, 4.6 at 6.3 eV and 4.6 at 7.1 eV.", "Sunlight (AM1.5G) offers 2.5 mA/cm² above the band gap of 2.89 eV, of which a film 500 nm thick on a mirror, with no reflection at its front, absorbs 1.1. With only the radiative loss of a perfect absorber with that gap, a film's efficiency would be 2.5%. That is as uncertain as the absorption near the edge.", "The shift exceeds the gap that it corrects, so the strength of the absorption near the edge is uncertain. Where that absorption is strong, the index is uncertain too, even at long wavelengths. In a magnet one shift for all transitions is crude, and those within an ion's own shell, which colour many such crystals, are missing. Local fields, which are strong in a molecule or a molecular ion, would lower the index most along its bonds, and can halve the birefringence.", "A weaker band lies below the main absorption, and the onset at 1 per μm may be either's."]}, "run_times": {"this_property": ["HSE06 single point with band energies (124 atoms, 4 k-points, bands at 6 k-points, spin-polarised): 72 s on 32 vCPUs (AMD EPYC).", "r²SCAN+rVV10 single point with independent-particle optics (124 atoms, 32 k-points, 518 bands, k·p interpolation between the k-points, spin-polarised): 9.7 min on 16 vCPUs (Intel Xeon).", "r²SCAN+rVV10 single point with independent-particle optics (124 atoms, 32 k-points, 1 k-point for the optics, 148 empty bands, spin-polarised): 4.3 min on 16 vCPUs (Intel Xeon).", "Together these used 4.4 vCPU-hours."]}}